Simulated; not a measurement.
{"formula": "YCuOSe", "space_group": "P4/nmm", "property": "point defect", "of": {"defect": "Se vacancy"}, "method": {"name": "HSE06 supercell at one k-point, with the atoms held where r²SCAN left them after a search in PBEsol, and corrected for its size", "program": "VASP 6.6.1, with our DFT code for the band gap and the permittivities, and pydefect 0.10.1 for the correction", "known_error": "Seven anion vacancies' levels were 0.5 eV from measured ones on average."}, "notes": ["Charges from +2 to −2 were calculated, in a supercell of 64 atoms whose images lie 11.0 Å apart. There, at one mean-value k-point, away from Γ, VASP relaxed twelve defect structures with PBEsol, and then, with r²SCAN, the best at each charge that the defect held. A relaxation stops, often at its first step in the second functional, once it is predicted to gain under 4 meV more in the first or 8 meV in the second, and that gain is counted. One that runs out of steps may have up to 50 meV left. The size correction (after Kumagai and Oba) uses a static permittivity of 14 to 21 by axis.", "Only the nearest neighbours are listed, so longer bonds may be left out.", "The remaining notes are on the crystal's structure and ground state.", "r²SCAN puts Cu's and Ag's filled d levels too high, so such a compound's gap is typically 0.6 to 1.1 eV too narrow, and can close."], "caution": "Some of these results are doubtful; see the notes after them.", "values": {"host_band_gap_eV": 2.43, "stable_charges": [2, 0, -1, -2], "further_charges_may_be_stable": true, "transition_levels": [{"charges": "+2/0", "above_valence_band_eV": 0.5, "below_conduction_band_eV": 1.93}, {"charges": "0/-1", "above_valence_band_eV": 2.09, "below_conduction_band_eV": 0.34}, {"charges": "-1/-2", "above_valence_band_eV": 2.2, "below_conduction_band_eV": 0.23}]}, "structure": {"origin_choice": 2, "cell": {"a": 3.872, "c": 8.737}, "sites": [["Y", "2c", 0.25, 0.25, 0.3723], ["Cu", "2a", 0.75, 0.25, 0], ["O", "2b", 0.75, 0.25, 0.5], ["Se", "2c", 0.25, 0.25, 0.8185]], "relaxed_in": "r²SCAN", "starting_structure": "a calculated one from the Materials Cloud three-dimensional crystals database, as copied in the data set Massive Atomic Diversity"}, "ground_state": {"method": "r²SCAN", "program": "our DFT code", "energy_above_hull_meV_per_atom": 13, "magnetic_order": "none"}, "notes_on_the_results": {"notes": ["VASP then ran HSE06 on five of the defect's structures and on the perfect cell, with the atoms held. Those are the states that were stable in r²SCAN or might become so, and the hybrid hasn't tested any other charge. The valence-band top is the perfect cell's highest level, moved by r²SCAN's step from its k-point to the true top, and the gap of 2.4 eV is HSE06's by our DFT code.", "As the Fermi level rises through the gap, the defect's charge goes from +2 to 0, then −1, then −2. (+2/0) lies 0.50 eV above the valence-band top and 1.93 eV below the conduction-band bottom. It takes more than one electron at once, but there the charge +1 lies 0.03 eV higher, so near that a negative U isn't shown. (0/−1) lies 2.09 eV above the valence-band top and 0.34 eV below the conduction-band bottom. (−1/−2) lies 2.20 eV above the valence-band top and 0.23 eV below the conduction-band bottom.", "Counting from the valence-band top, the study from r²SCAN's energies, in the same gap, has (+2/0) at 0.46 eV; (0/−1) at 2.00 eV; (−1/−2) at 2.11 eV.", "At a charge of +2, its 4 nearest Cu (at first 2.50 Å away) move about 0.55 Å outwards. At a charge of 0, its 4 nearest Cu (at first 2.50 Å away) move by up to 0.8 Å inwards. At a charge of −1, with one unpaired electron, one Cu atom nearby moves 1.2 Å towards the site, and then has 3 Cu at 2.42 Å, 1 Se at 2.54 Å and 2 Y at 3.13 Å, while one other Cu atom moves 1.2 Å towards the site. At a charge of −2, one Cu atom nearby moves 1.3 Å towards the site, and then has 3 Cu at 2.34 to 2.39 Å, 1 Se at 2.54 Å and 2 Y at 3.03 Å, while one other Cu atom moves 1.3 Å towards the site.", "That near the conduction-band bottom, and at so high a charge, (−1/−2) may not lie in the gap at all, given the error of the correction for the cell's size.", "The charge −1 is stable by only 0.06 eV, which is within this method's error, so it may not be stable at all. HSE06 often makes so wide a gap too narrow, by a few tenths of an eV or, in the widest, by over 2 eV, so levels may lie further from one edge or both than is given, and one just inside the true gap may be missed."]}, "run_times": {"this_property": ["Our DFT code, r²SCAN single point (8 atoms, 72 k-points): 7 s on 4 vCPUs (AMD EPYC).", "Our DFT code, HSE06 single point with band energies (8 atoms, 72 k-points, bands at 1 k-point): 24 s on 16 vCPUs (AMD EPYC).", "Our DFT code, r²SCAN single point with band energies (8 atoms, 128 k-points, bands at 4 k-points): 8 s on 4 vCPUs (AMD EPYC).", "Our DFT code, r²SCAN DFPT Γ-point phonons, permittivity and Born charges with their ground state (8 atoms, 100 k-points, further k-points of its own for the field's response): 24 s on 16 vCPUs (AMD EPYC).", "pydefect, finite-size charge corrections, 17 runs: 2 to 3 s each on 4 vCPUs (AMD EPYC), summing to 37 s.", "Its runs, timed or not, include those on the perfect crystal, and the semilocal search for the defect's structures."]}}